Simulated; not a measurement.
{"formula": "Y8GeSb4Se3", "space_group": "R-3m", "property": "relaxed structure and formation energy", "method": {"name": "r²SCAN+rVV10", "program": "dft"}, "notes": ["A learned potential took the relaxation's first steps, and DFT finished it. No distortion of lower symmetry was looked for, except any that an order of spins or orbitals brings, so the crystal may be unstable against one.", "The values with spin–orbit coupling rest on a further run, with no atom moved. All the others leave it out.", "The hull is built from a list of measured and predicted phases of these elements, in the same method. Most of those were relaxed by a learned potential and then loosely by DFT, which in a few left the potential's cell as it was.", "In our tests the cohesive energies of 22 transition metals missed by 0.4 eV per atom on average, and a compound carries its elements' errors in proportion.", "The states at the Fermi level are averaged over about 0.1 eV.", "A label such as Y1 counts that element's sites, in the structure's order.", "The formation energy is relative to hcp Y (ferromagnetic in r²SCAN+rVV10, unlike the real metal; the moments lower that metal by about 40 meV per Y atom), diamond Ge, rhombohedral Sb and trigonal Se.", "Our list of phases has no other structure of this formula, so none was compared."], "structure": {"cell": {"a": 8.467, "c": 20.755}, "sites": [["Y", "6c", 0, 0, 0.2521], ["Y", "18h", 0.163, 0.837, 0.079], ["Ge", "3a", 0, 0, 0], ["Sb", "3b", 0, 0, 0.5], ["Sb", "9d", 0.5, 0, 0.5], ["Se", "9e", 0.5, 0, 0]], "relaxed_in": "r²SCAN+rVV10", "before_relaxation": {"source": "a calculated one from the Alexandria database", "space_group": "R-3m", "cell": {"a": 8.506, "c": 20.892}, "sites": [["Y", "6c", 0, 0, 0.2523], ["Y", "18h", 0.1633, 0.8367, 0.0789], ["Ge", "3a", 0, 0, 0], ["Sb", "3b", 0, 0, 0.5], ["Sb", "9d", 0.5, 0, 0.5], ["Se", "9e", 0.5, 0, 0]]}}, "values": {"formation_energy_eV_per_atom": -1.638, "energy_above_hull_meV_per_atom": 23, "cohesive_energy_eV_per_atom": 5.27, "band_gap_eV": 0.0, "states_at_fermi_level_per_eV_per_atom": 0.24, "unenhanced_sommerfeld_coefficient_mJ_per_K2_per_mol_of_atoms": 0.55, "density_g_per_cm3": 5.83, "volume_Å3_per_atom": 26.84, "magnetic_order": "none", "formation_energy_with_spin_orbit_eV_per_atom": -1.639, "band_gap_with_spin_orbit_eV": 0.0, "states_at_fermi_level_with_spin_orbit_per_eV_per_atom": 0.24, "dimensions_of_bonding": 3, "is_polar": false, "nearest_neighbours_Å": {"Y–Ge": 2.9, "Y–Se": 2.97, "Y–Sb": 3.02}, "neighbours": {"Y1": "3 Se at 2.97 Å and 3 Sb at 3.02 Å", "Y2": "1 Ge at 2.90 Å, 2 Se at 2.97 Å and 3 Sb (2 at 3.03 and 1 at 3.09 Å)", "Ge": "6 Y at 2.90 Å [octahedron]", "Sb1": "6 Y at 3.09 Å [octahedron]", "Sb2": "6 Y (2 at 3.02 and 4 at 3.03 Å) [octahedron, angles 86 to 94°]", "Se": "6 Y at 2.97 Å [SeY₆ octahedron, angles 86 to 94°]"}, "lowest_mixture_of_other_formulas": [{"formula": "Y6Sb5Se", "space_group": "C2/m", "share_of_atoms": 0.5, "formation_energy_eV_per_atom": -1.53, "structure_is_from": "Alexandria"}, {"formula": "Y10Ge3Se7", "space_group": "C2/m", "share_of_atoms": 0.417, "formation_energy_eV_per_atom": -1.87, "structure_is_by_analogy": true}, {"formula": "YSb", "space_group": "Fm-3m", "share_of_atoms": 0.083, "formation_energy_eV_per_atom": -1.405, "structure_is_from": "the Materials Project"}], "energy_above_that_mixture_meV_per_atom": 23}, "notes_on_the_results": {"notes": ["Through its 3 Se, Y1 shares edges with 3 Y, and corners with 9 Y (Y–Se–Y 91 to 180°). Through its 2 Se, Y2 shares an edge with 1 Y, and corners with 8 Y (Y–Se–Y 86 to 180°). That count leaves out Ge and Sb.", "No lower state came from starting with parallel spins."], "on_the_method": {"known_error": "On compounds with a large volume per atom in our tests, it missed measured formation enthalpies by 0.06 eV per atom and volumes by 1.7% on average. Its competing phases and elements may have used any of our builds. Put on one zero, their energies agreed within 0.13 meV per atom in nine of ten, but about one magnetic run in fifty ended in another state."}}, "run_times": {"relaxation_and_ground_state": ["The learned potential PET-MAD, first guess at the structure, which DFT may not use (16 atoms): 18 s on 4 vCPUs (Intel Xeon).", "r²SCAN+rVV10 single point, 2 runs (16 atoms): 15 s (108 k-points, light settings) and 25 s (3×3×3 k-mesh, spin-polarised) on 4 vCPUs.", "r²SCAN+rVV10 single point, 3 runs (16 atoms): from 8 s (108 k-points, spin-polarised, light settings) to 17 s (8×8×8 k-mesh) on 16 vCPUs (AMD EPYC), summing to 34 s.", "r²SCAN+rVV10 relaxation (16 atoms, 108 k-points, 4 steps): 12 s on 16 vCPUs (AMD EPYC).", "r²SCAN+rVV10 single point with band energies (16 atoms, 5×5×5 k-mesh, bands at 65 k-points): 19 s on 16 vCPUs (AMD EPYC).", "r²SCAN+rVV10 single point with density of states (16 atoms, 50 k-points, 400-point k-mesh for the density of states): 10 s on 16 vCPUs (AMD EPYC).", "r²SCAN+rVV10+SOC single point with density of states (16 atoms, 50 k-points, 400-point k-mesh for the density of states): 31 s on 16 vCPUs (AMD EPYC).", "Together these used 32 vCPU-minutes."]}}